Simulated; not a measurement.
{"material": "NiGa on SiGe(001)", "family": "metallic compounds on silicon and germanium", "design": {"semiconductor": "SiGe", "face": "(001)", "contact": "NiGa"}, "name": "NiGa on SiGe(001)", "semiconductor": "SiGe", "semiconductor_face": "(001)", "contact": "NiGa", "contact_structure": "CsCl type", "contact_space_group": "Pm-3m", "spin": "none, so any magnetic order is left out", "terminating_element": null, "segregated_element": null, "method": "Periodic cells of alternating semiconductor and contact, each with two interfaces and its own orientation of the contact, which takes the strain. The learned potential PET-MAD chose each cell's endings and arrangement. Our DFT code then relaxed all but the semiconductor's middle in r²SCAN (PAW, 480 eV). A barrier joins r²SCAN's Fermi level to the bulk's HSE06 band edges through the electrostatic potential in that middle, with spin–orbit coupling in the valence edge. It and the interface energy are means of the cell's two interfaces. The interface energy is against the bulk semiconductor and the strained contact, whose strain energy is the learned potential's, at the chemical potentials given, which are in the middle of any range that is left free, and against the pure element for any added atoms. That with no reservoir has each cell at the potentials that favour it least, of those that the two crystals allow. A relaxation has settled once its forces are under 0.12 eV/Å and the next step promises under 0.03 eV, or once they are under 0.35 eV/Å and two steps have gained under 0.03 eV.", "check_against_measurements": {"summary": "This method failed its comparison with measurements on such contacts. Against published barriers of 12 compound contacts on Si and Ge, half of them sputtered nitrides and most with one reading, it was 0.30 eV off (root mean square). The difference between two contacts was 0.36 eV off, which is worse than the 0.26 eV of predicting none, and had the right sign in only 7 of 18 pairs that differ by 0.2 eV or more. Three of the nitrides, including the worst miss, had an amorphous layer at the interface, which the calculation lacks, but it fails without them too. SiGe and interface energies are unchecked. So these values are this method's, and aren't known to be a real contact's.", "properties": {}}, "notes": ["every interface is clean and at 0 K; the search lets the outer 3 to 4 Å of each crystal mix, which for a reactive metal can take up most or all of the contact, as that may be only 11 Å thick", "the search is short and can miss the lowest arrangement, and the barriers have no image lowering or band bending", "the k-mesh is shifted to leave out the zone's centre, so states at a band's very edge aren't sampled; a negative barrier means that the Fermi level lies in the band, and its size is rough", "VASP supplied the band edges' small steps from the k-mesh to the true extrema, and the spin–orbit shift", "SiGe is an ordered crystal, which stands for the alloy with equal parts"], "electron_barrier_eV": 0.7, "hole_barrier_eV": 0.34, "hse06_band_gap_eV": 1.03, "interface_energy_J_per_m2": 0.71, "interface_energy_with_no_reservoir_J_per_m2": 0.88, "values_are": "means over the cells", "cells_without_a_result": 0, "barrier_standard_error_eV": 0.07, "barrier_standard_error_is": "from the 0.14 eV by which such a contact's cells usually scatter", "chemical_potentials_against_the_elements_eV": {"Si": 0.01, "Ge": 0.01, "Ni": -0.36, "Ga": -0.36}, "cells": [{"contact_face": "(100)", "contact_strains_percent": [-3.7, -3.7], "area_angstrom2": 61.5, "formula": "Ga32Ge32Ni40Si36", "electron_barrier_eV": 0.55, "hole_barrier_eV": 0.49, "interface_energy_J_per_m2": 0.62, "rough_electron_barriers_at_the_semiconductors_upper_and_lower_faces_from_the_field_in_its_middle_eV": [0.6, 0.49], "depth_of_the_deepest_atom_whose_bonding_differs_from_the_bulks_angstrom": 4.1, "k_mesh": [4, 4, 1], "largest_force_eV_per_angstrom": 0.066, "relaxation_settled": true, "thickest_mixed_layer_angstrom": 0.1, "contact_atoms": 72, "contact_atoms_over_3.6_angstrom_from_the_semiconductors": 48, "structure_from_the_learned_potential": {"lattice_angstrom": [[7.841, 0.0, 0.0], [0.0, 7.841, 0.0], [2.009, 1.948, 36.904]], "species": ["Ni", "Ni", "Ni", "Ni", "Ni", "Ni", "Ni", "Ni", "Ga", "Ga", "Ga", "Ga", "Ga", "Ga", "Ga", "Ga", "Ni", "Ni", "Ni", "Ni", "Ni", "Ni", "Si", "Si", "Si", "Si", "Ni", "Ni", "Ge", "Ge", "Ge", "Ge", "Si", "Si", "Si", "Si", "Ge", "Ge", "Ge", "Ge", "Si", "Si", "Si", "Si", "Ge", "Ge", "Ge", "Ge", "Si", "Si", "Si", "Si", "Ge", "Ge", "Ge", "Ge", "Si", "Si", "Si", "Si", "Ge", "Ge", "Ge", "Ge", "Si", "Si", "Si", "Si", "Ge", "Ge", "Ge", "Ge", "Si", "Si", "Si", "Si", "Ge", "Ge", "Ge", "Ge", "Si", "Si", "Si", "Si", "Ge", "Ge", "Ge", "Ge", "Si", "Si", "Ni", "Si", "Si", "Ni", "Ni", "Ni", "Ni", "Ni", "Ni", "Ni", "Ga", "Ga", "Ga", "Ga", "Ga", "Ga", "Ga", "Ga", "Ni", "Ni", "Ni", "Ni", "Ni", "Ni", "Ni", "Ni", "Ga", "Ga", "Ga", "Ga", "Ga", "Ga", "Ga", "Ga", "Ni", "Ni", "Ni", "Ni", "Ni", "Ni", "Ni", "Ni", "Ga", "Ga", "Ga", "Ga", "Ga", "Ga", "Ga", "Ga"], "cartesian_positions_angstrom": [[7.801, 1.967, -16.143], [3.88, 1.964, -16.13], [5.836, 7.785, -16.013], [1.921, 7.785, -16.01], [5.836, 3.991, -16.01], [1.919, 3.992, -16.01], [3.877, 5.888, -16.009], [7.798, 5.888, -16.002], [1.916, 1.969, -14.577], [5.841, 1.968, -14.577], [7.796, 7.847, -14.551], [3.876, 7.838, -14.547], [7.795, 3.929, -14.549], [3.875, 3.937, -14.547], [5.84, 5.889, -14.268], [1.913, 5.888, -14.265], [1.906, 0.144, -13.069], [5.825, 3.794, -13.065], [5.825, 0.144, -13.066], [1.906, 3.795, -13.064], [3.877, 1.967, -12.952], [7.798, 1.967, -12.943], [7.795, 7.718, -11.87], [7.793, 4.053, -11.867], [3.87, 7.727, -11.869], [3.87, 4.044, -11.866], [5.983, 5.893, -11.72], [2.021, 5.894, -11.712], [7.821, 1.963, -10.47], [3.9, 1.964, -10.468], [3.975, 5.885, -10.298], [0.051, 5.885, -10.276], [5.865, 1.964, -9.101], [1.943, 1.964, -9.1], [2.011, 5.886, -8.961], [5.921, 5.886, -8.958], [1.961, 3.879, -7.637], [5.88, 3.878, -7.637], [1.96, 0.048, -7.636], [5.88, 0.049, -7.636], [3.92, 3.914, -6.245], [3.92, 0.009, -6.245], [-0.001, 3.915, -6.246], [-0.002, 0.008, -6.246], [3.921, 5.881, -4.852], [3.921, 1.96, -4.852], [0.0, 5.881, -4.852], [0.0, 1.96, -4.852], [5.881, 1.96, -3.465], [5.881, 5.881, -3.465], [1.96, 1.96, -3.465], [1.96, 5.881, -3.465], [5.881, 3.921, -2.079], [5.881, 0.0, -2.079], [1.96, 3.921, -2.079], [1.96, 0.0, -2.079], [0.0, 0.0, -0.693], [0.0, 3.921, -0.693], [3.921, 0.0, -0.693], [3.921, 3.921, -0.693], [0.0, 1.96, 0.693], [0.0, 5.881, 0.693], [3.921, 1.96, 0.693], [3.921, 5.881, 0.693], [1.96, 5.881, 2.079], [1.96, 1.96, 2.079], [5.881, 5.881, 2.079], [5.881, 1.96, 2.079], [1.96, 0.0, 3.465], [1.96, 3.921, 3.465], [5.881, 0.0, 3.465], [5.881, 3.921, 3.465], [3.921, 3.921, 4.852], [3.921, 0.0, 4.852], [7.841, 3.921, 4.852], [7.841, 0.0, 4.852], [3.929, 5.882, 6.25], [3.954, 1.956, 6.238], [7.833, 5.882, 6.25], [7.81, 1.957, 6.239], [1.962, 2.038, 7.572], [1.961, 5.935, 7.646], [5.88, 5.883, 7.657], [5.881, 1.892, 7.684], [1.96, 0.127, 8.931], [5.879, 3.894, 8.977], [1.96, 3.947, 8.991], [5.881, 7.788, 9.093], [7.821, 3.902, 10.424], [3.934, 3.914, 10.427], [1.967, 6.218, 10.488], [0.104, 7.799, 10.511], [3.811, 7.804, 10.515], [1.956, 3.813, 11.553], [5.88, 0.05, 11.57], [5.88, 3.896, 11.629], [3.993, 1.961, 11.718], [7.771, 1.956, 11.719], [7.709, 5.819, 11.724], [4.06, 5.825, 11.73], [1.962, 5.922, 12.986], [1.962, 1.863, 13.022], [0.008, 7.832, 13.182], [3.918, 7.835, 13.185], [5.882, 1.948, 13.202], [5.885, 5.88, 13.219], [3.922, 3.895, 13.221], [0.002, 3.893, 13.221], [3.877, 5.876, 14.663], [0.051, 5.875, 14.664], [1.964, 3.917, 14.68], [1.963, 7.822, 14.702], [0.032, 1.944, 14.702], [3.896, 1.946, 14.704], [5.886, 7.843, 14.774], [5.886, 3.9, 14.802], [5.886, 5.871, 16.231], [3.903, 3.918, 16.251], [5.886, 1.95, 16.256], [3.916, 7.825, 16.247], [1.965, 5.857, 16.244], [0.027, 3.916, 16.252], [1.964, 1.965, 16.237], [0.014, 7.825, 16.248], [3.924, 5.875, 17.785], [1.966, 3.914, 17.833], [3.919, 1.95, 17.775], [1.966, 7.832, 17.773], [0.007, 5.875, 17.785], [5.886, 3.918, 17.786], [0.013, 1.95, 17.778], [5.886, 7.826, 17.774], [5.886, 5.89, 19.323], [3.934, 3.912, 19.333], [5.887, 1.935, 19.314], [3.927, 7.836, 19.326], [1.966, 5.898, 19.328], [-0.0, 3.912, 19.333], [1.967, 1.929, 19.326], [0.005, 7.835, 19.326]]}, "structure_relaxed_in_r2scan": {"lattice_angstrom": [[7.841, 0.0, 0.0], [0.0, 7.841, 0.0], [2.003, 1.938, 36.918]], "species": ["Ni", "Ni", "Ni", "Ni", "Ni", "Ni", "Ni", "Ni", "Ga", "Ga", "Ga", "Ga", "Ga", "Ga", "Ga", "Ga", "Ni", "Ni", "Ni", "Ni", "Ni", "Ni", "Si", "Si", "Si", "Si", "Ni", "Ni", "Ge", "Ge", "Ge", "Ge", "Si", "Si", "Si", "Si", "Ge", "Ge", "Ge", "Ge", "Si", "Si", "Si", "Si", "Ge", "Ge", "Ge", "Ge", "Si", "Si", "Si", "Si", "Ge", "Ge", "Ge", "Ge", "Si", "Si", "Si", "Si", "Ge", "Ge", "Ge", "Ge", "Si", "Si", "Si", "Si", "Ge", "Ge", "Ge", "Ge", "Si", "Si", "Si", "Si", "Ge", "Ge", "Ge", "Ge", "Si", "Si", "Si", "Si", "Ge", "Ge", "Ge", "Ge", "Si", "Si", "Ni", "Si", "Si", "Ni", "Ni", "Ni", "Ni", "Ni", "Ni", "Ni", "Ga", "Ga", "Ga", "Ga", "Ga", "Ga", "Ga", "Ga", "Ni", "Ni", "Ni", "Ni", "Ni", "Ni", "Ni", "Ni", "Ga", "Ga", "Ga", "Ga", "Ga", "Ga", "Ga", "Ga", "Ni", "Ni", "Ni", "Ni", "Ni", "Ni", "Ni", "Ni", "Ga", "Ga", "Ga", "Ga", "Ga", "Ga", "Ga", "Ga"], "cartesian_positions_angstrom": [[7.804, 1.965, -16.177], [3.883, 1.966, -16.159], [5.839, 7.773, -16.02], [1.928, 7.772, -16.017], [5.84, 4.001, -16.017], [1.928, 4.002, -16.016], [3.882, 5.889, -15.985], [7.803, 5.888, -15.967], [1.917, 1.966, -14.586], [5.847, 1.965, -14.586], [7.802, 7.855, -14.554], [3.883, 7.842, -14.554], [7.803, 3.919, -14.555], [3.883, 3.934, -14.552], [5.848, 5.886, -14.268], [1.919, 5.886, -14.265], [1.92, 0.152, -13.064], [5.834, 3.777, -13.064], [5.834, 0.152, -13.062], [1.92, 3.778, -13.064], [3.882, 1.963, -12.954], [7.802, 1.965, -12.938], [7.801, 7.732, -11.862], [7.801, 4.041, -11.862], [3.876, 7.741, -11.859], [3.877, 4.029, -11.859], [5.964, 5.882, -11.735], [1.978, 5.884, -11.726], [7.823, 1.967, -10.474], [3.902, 1.963, -10.473], [3.954, 5.886, -10.319], [0.029, 5.889, -10.286], [5.867, 1.962, -9.098], [1.945, 1.962, -9.098], [1.997, 5.883, -8.953], [5.901, 5.883, -8.949], [1.959, 3.875, -7.641], [5.878, 3.874, -7.639], [1.958, 0.048, -7.641], [5.877, 0.05, -7.639], [3.919, 3.916, -6.244], [3.918, 0.005, -6.245], [-0.001, 3.917, -6.246], [-0.001, 0.004, -6.246], [3.921, 5.881, -4.852], [3.921, 1.96, -4.852], [0.0, 5.881, -4.852], [0.0, 1.96, -4.852], [5.881, 1.96, -3.465], [5.881, 5.881, -3.465], [1.96, 1.96, -3.465], [1.96, 5.881, -3.465], [5.881, 3.921, -2.079], [5.881, 0.0, -2.079], [1.96, 3.921, -2.079], [1.96, 0.0, -2.079], [0.0, 0.0, -0.693], [0.0, 3.921, -0.693], [3.921, 0.0, -0.693], [3.921, 3.921, -0.693], [0.0, 1.96, 0.693], [0.0, 5.881, 0.693], [3.921, 1.96, 0.693], [3.921, 5.881, 0.693], [1.96, 5.881, 2.079], [1.96, 1.96, 2.079], [5.881, 5.881, 2.079], [5.881, 1.96, 2.079], [1.96, 0.0, 3.465], [1.96, 3.921, 3.465], [5.881, 0.0, 3.465], [5.881, 3.921, 3.465], [3.921, 3.921, 4.852], [3.921, 0.0, 4.852], [7.841, 3.921, 4.852], [7.841, 0.0, 4.852], [3.924, 5.886, 6.257], [3.957, 1.956, 6.24], [7.836, 5.886, 6.258], [7.805, 1.956, 6.24], [1.96, 2.025, 7.562], [1.96, 5.944, 7.661], [5.88, 5.906, 7.652], [5.881, 1.912, 7.69], [1.961, 0.141, 8.967], [5.879, 3.923, 8.982], [1.96, 3.932, 8.995], [5.882, 7.807, 9.104], [7.837, 3.935, 10.412], [3.924, 3.94, 10.414], [1.965, 6.176, 10.446], [0.092, 7.789, 10.503], [3.831, 7.791, 10.504], [1.959, 3.791, 11.577], [5.883, 0.046, 11.601], [5.882, 3.88, 11.587], [4.014, 1.974, 11.688], [7.752, 1.972, 11.689], [7.698, 5.816, 11.712], [4.07, 5.818, 11.714], [1.963, 5.92, 12.966], [1.963, 1.842, 12.991], [0.007, 7.837, 13.176], [3.92, 7.838, 13.178], [5.883, 1.958, 13.194], [5.885, 5.863, 13.215], [3.927, 3.89, 13.224], [-0.002, 3.89, 13.224], [3.869, 5.871, 14.66], [0.058, 5.871, 14.661], [1.963, 3.904, 14.662], [1.963, 7.828, 14.651], [0.038, 1.944, 14.707], [3.888, 1.945, 14.709], [5.885, 7.844, 14.763], [5.885, 3.893, 14.825], [5.885, 5.871, 16.232], [3.897, 3.915, 16.261], [5.886, 1.943, 16.261], [3.908, 7.82, 16.231], [1.964, 5.855, 16.232], [0.032, 3.914, 16.262], [1.963, 1.96, 16.232], [0.02, 7.82, 16.232], [3.911, 5.892, 17.784], [1.966, 3.912, 17.845], [3.907, 1.922, 17.776], [1.965, 7.825, 17.766], [0.018, 5.892, 17.785], [5.886, 3.915, 17.777], [0.023, 1.922, 17.78], [5.885, 7.818, 17.763], [5.886, 5.888, 19.32], [3.936, 3.906, 19.33], [5.885, 1.924, 19.313], [3.927, 7.828, 19.338], [1.966, 5.899, 19.337], [-0.005, 3.906, 19.33], [1.966, 1.912, 19.332], [0.003, 7.828, 19.339]]}}, {"contact_face": "(110)", "contact_strains_percent": [2.2, -3.7], "area_angstrom2": 92.2, "formula": "Ga56Ge54Ni56Si54", "electron_barrier_eV": 0.68, "hole_barrier_eV": 0.35, "interface_energy_J_per_m2": 0.66, "k_mesh": [4, 2, 1], "largest_force_eV_per_angstrom": 0.072, "relaxation_settled": true, "thickest_mixed_layer_angstrom": 0.0, "contact_atoms": 112, "contact_atoms_over_3.6_angstrom_from_the_semiconductors": 84, "structure_from_the_learned_potential": {"lattice_angstrom": [[7.841, 0.0, 0.0], [0.0, 11.762, 0.0], [1.977, -0.987, 39.876]], "species": ["Ga", "Ga", "Ga", "Ga", "Ga", "Ga", "Ga", "Ga", "Ni", "Ni", "Ni", "Ni", "Ni", "Ni", "Ni", "Ni", "Ni", "Ni", "Ni", "Ni", "Ga", "Ga", "Ga", "Ga", "Ga", "Ga", "Ga", "Ga", "Ni", "Ni", "Ni", "Ni", "Ge", "Ge", "Ge", "Ge", "Ge", "Ge", "Si", "Si", "Si", "Si", "Si", "Si", "Ge", "Ge", "Ge", "Ge", "Ge", "Ge", "Si", "Si", "Si", "Si", "Si", "Si", "Ge", "Ge", "Ge", "Ge", "Ge", "Ge", "Si", "Si", "Si", "Si", "Si", "Si", "Ge", "Ge", "Ge", "Ge", "Ge", "Ge", "Si", "Si", "Si", "Si", "Si", "Si", "Ge", "Ge", "Ge", "Ge", "Ge", "Ge", "Si", "Si", "Si", "Si", "Si", "Si", "Ge", "Ge", "Ge", "Ge", "Ge", "Ge", "Si", "Si", "Si", "Si", "Si", "Si", "Ge", "Ge", "Ge", "Ge", "Ge", "Ge", "Si", "Si", "Si", "Si", "Si", "Si", "Ge", "Ge", "Ge", "Ge", "Ge", "Ge", "Si", "Si", "Si", "Si", "Si", "Si", "Ge", "Ge", "Ge", "Ge", "Ge", "Ge", "Si", "Si", "Si", "Si", "Si", "Si", "Ni", "Ni", "Ni", "Ni", "Ga", "Ga", "Ga", "Ga", "Ga", "Ga", "Ga", "Ga", "Ni", "Ni", "Ni", "Ni", "Ni", "Ni", "Ni", "Ni", "Ni", "Ni", "Ni", "Ni", "Ga", "Ga", "Ga", "Ga", "Ga", "Ga", "Ga", "Ga", "Ni", "Ga", "Ni", "Ga", "Ni", "Ga", "Ni", "Ga", "Ni", "Ga", "Ni", "Ga", "Ni", "Ga", "Ni", "Ga", "Ni", "Ga", "Ni", "Ga", "Ni", "Ga", "Ni", "Ga", "Ni", "Ga", "Ni", "Ga", "Ni", "Ga", "Ni", "Ga", "Ni", "Ga", "Ni", "Ga", "Ni", "Ga", "Ni", "Ga", "Ni", "Ga", "Ni", "Ga", "Ni", "Ga", "Ni", "Ga"], "cartesian_positions_angstrom": [[7.844, 3.921, -14.584], [3.923, 3.921, -14.584], [7.844, 0.938, -14.532], [3.924, 0.938, -14.532], [7.844, 6.907, -14.523], [3.924, 6.907, -14.523], [3.924, 9.804, -14.429], [7.845, 9.804, -14.428], [1.963, 2.433, -14.59], [5.884, 2.433, -14.59], [5.884, 5.407, -14.581], [1.963, 5.407, -14.581], [5.885, 11.217, -14.505], [1.964, 8.391, -14.494], [1.964, 11.217, -14.504], [5.884, 8.391, -14.493], [7.848, 2.496, -12.586], [3.928, 2.496, -12.586], [7.849, 5.344, -12.583], [3.928, 5.344, -12.583], [1.965, 1.025, -12.555], [5.887, 1.025, -12.555], [1.966, 6.821, -12.547], [5.888, 6.821, -12.547], [1.966, 9.81, -12.44], [5.884, 9.811, -12.44], [5.888, 3.921, -12.384], [1.968, 3.921, -12.384], [7.846, 8.197, -12.137], [7.846, 11.415, -12.134], [3.926, 8.193, -12.136], [3.925, 11.419, -12.133], [7.841, 6.364, -10.472], [7.842, 1.486, -10.472], [3.921, 1.488, -10.471], [3.921, 6.362, -10.471], [3.923, 9.804, -10.36], [7.843, 9.804, -10.359], [5.882, 1.848, -9.088], [1.96, 1.848, -9.087], [1.961, 6.0, -9.088], [5.882, 6.0, -9.088], [5.883, 9.805, -8.946], [1.963, 9.805, -8.946], [5.882, 3.924, -7.778], [1.96, 3.924, -7.776], [1.962, 7.847, -7.574], [5.882, 7.847, -7.574], [1.961, 11.761, -7.574], [5.882, 11.761, -7.574], [3.921, 0.002, -6.212], [3.921, 3.922, -6.318], [3.921, 7.842, -6.212], [0.0, 0.002, -6.212], [-0.001, 3.922, -6.317], [0.0, 7.842, -6.212], [3.921, 1.96, -4.852], [3.921, 5.881, -4.852], [3.921, 9.802, -4.852], [0.0, 1.96, -4.852], [0.0, 5.881, -4.852], [0.0, 9.802, -4.852], [5.881, 9.802, -3.465], [5.881, 1.96, -3.465], [5.881, 5.881, -3.465], [1.96, 9.802, -3.465], [1.96, 1.96, -3.465], [1.96, 5.881, -3.465], [5.881, 0.0, -2.079], [5.881, 3.921, -2.079], [5.881, 7.841, -2.079], [1.96, 0.0, -2.079], [1.96, 3.921, -2.079], [1.96, 7.841, -2.079], [0.0, 7.841, -0.693], [0.0, 0.0, -0.693], [0.0, 3.921, -0.693], [3.921, 7.841, -0.693], [3.921, 0.0, -0.693], [3.921, 3.921, -0.693], [0.0, 9.802, 0.693], [0.0, 1.96, 0.693], [0.0, 5.881, 0.693], [3.921, 9.802, 0.693], [3.921, 1.96, 0.693], [3.921, 5.881, 0.693], [1.96, 5.881, 2.079], [1.96, 9.802, 2.079], [1.96, 1.96, 2.079], [5.881, 5.881, 2.079], [5.881, 9.802, 2.079], [5.881, 1.96, 2.079], [1.96, 7.841, 3.465], [1.96, 0.0, 3.465], [1.96, 3.921, 3.465], [5.881, 7.841, 3.465], [5.881, 0.0, 3.465], [5.881, 3.921, 3.465], [3.921, 3.921, 4.852], [3.921, 7.841, 4.852], [3.921, 0.0, 4.852], [7.841, 3.921, 4.852], [7.841, 7.841, 4.852], [7.841, 0.0, 4.852], [3.921, 5.88, 6.217], [3.921, 9.817, 6.258], [3.921, 1.943, 6.257], [7.841, 5.88, 6.215], [7.841, 9.817, 6.256], [7.841, 1.943, 6.255], [1.958, 5.877, 7.586], [5.881, 5.877, 7.587], [5.882, 9.84, 7.663], [1.958, 1.914, 7.66], [5.881, 1.914, 7.661], [1.957, 9.84, 7.662], [1.961, 7.832, 8.963], [5.879, 3.919, 8.963], [1.96, 3.919, 8.963], [5.879, 7.832, 8.963], [5.878, 11.758, 9.159], [1.962, 11.758, 9.158], [7.84, 3.929, 10.335], [3.919, 3.929, 10.338], [-0.001, 7.82, 10.335], [3.919, 7.819, 10.338], [3.919, 11.754, 10.61], [7.84, 11.754, 10.605], [0.002, 5.872, 11.71], [3.921, 5.872, 11.711], [3.922, 9.653, 11.868], [0.0, 9.653, 11.867], [3.92, 2.09, 11.867], [-0.001, 2.09, 11.865], [5.881, 5.873, 13.161], [1.96, 5.873, 13.162], [1.96, 9.268, 13.282], [1.958, 2.476, 13.282], [5.879, 2.478, 13.282], [5.881, 9.266, 13.283], [1.959, 4.257, 14.812], [1.958, 7.487, 14.813], [5.88, 4.261, 14.812], [5.879, 7.483, 14.814], [-0.001, 11.753, 15.086], [3.92, 11.753, 15.086], [0.001, 5.874, 15.097], [3.919, 5.874, 15.096], [3.921, 2.88, 15.216], [7.84, 2.88, 15.216], [7.84, 8.867, 15.218], [3.92, 8.866, 15.218], [1.96, 1.418, 15.275], [5.881, 1.417, 15.275], [1.96, 10.328, 15.276], [5.88, 10.329, 15.276], [3.924, 4.457, 17.155], [0.004, 7.284, 17.155], [0.003, 4.457, 17.156], [3.924, 7.284, 17.155], [0.003, 1.485, 17.272], [3.924, 1.485, 17.272], [3.924, 10.261, 17.272], [0.003, 10.261, 17.272], [5.884, 5.87, 17.132], [1.964, 5.87, 17.134], [1.964, 2.977, 17.229], [1.964, 8.767, 17.227], [5.884, 2.977, 17.23], [5.884, 8.767, 17.227], [1.964, 11.755, 17.289], [5.884, 11.755, 17.29], [1.969, 1.492, 19.281], [3.93, 11.753, 19.266], [5.89, 1.492, 19.281], [0.009, 11.753, 19.266], [1.97, 4.426, 19.261], [3.93, 2.968, 19.249], [5.89, 4.426, 19.261], [0.009, 2.968, 19.249], [1.97, 7.32, 19.255], [3.93, 5.873, 19.231], [5.89, 7.319, 19.254], [0.01, 5.873, 19.231], [1.97, 10.252, 19.276], [3.93, 8.777, 19.244], [5.891, 10.252, 19.276], [0.009, 8.777, 19.244], [0.014, 1.464, 21.283], [1.974, 11.742, 21.282], [3.934, 1.464, 21.283], [5.894, 11.743, 21.282], [0.013, 4.418, 21.285], [1.974, 2.947, 21.288], [3.934, 4.418, 21.285], [5.894, 2.947, 21.288], [0.013, 7.341, 21.282], [1.974, 5.885, 21.285], [3.934, 7.341, 21.282], [5.894, 5.885, 21.285], [0.014, 10.271, 21.278], [1.974, 8.801, 21.289], [3.934, 10.271, 21.278], [5.894, 8.801, 21.288], [5.897, 1.44, 23.292], [0.017, 11.726, 23.311], [1.976, 1.44, 23.291], [3.937, 11.726, 23.311], [5.897, 4.433, 23.3], [0.016, 2.937, 23.298], [1.976, 4.432, 23.3], [3.937, 2.938, 23.298], [5.897, 7.362, 23.322], [0.017, 5.905, 23.322], [1.977, 7.363, 23.323], [3.937, 5.904, 23.321], [5.898, 10.264, 23.315], [0.016, 8.812, 23.321], [1.977, 10.263, 23.316], [3.937, 8.812, 23.322]]}, "structure_relaxed_in_r2scan": {"lattice_angstrom": [[7.841, 0.0, 0.0], [0.0, 11.762, 0.0], [1.969, -1.001, 39.942]], "species": ["Ga", "Ga", "Ga", "Ga", "Ga", "Ga", "Ga", "Ga", "Ni", "Ni", "Ni", "Ni", "Ni", "Ni", "Ni", "Ni", "Ni", "Ni", "Ni", "Ni", "Ga", "Ga", "Ga", "Ga", "Ga", "Ga", "Ga", "Ga", "Ni", "Ni", "Ni", "Ni", "Ge", "Ge", "Ge", "Ge", "Ge", "Ge", "Si", "Si", "Si", "Si", "Si", "Si", "Ge", "Ge", "Ge", "Ge", "Ge", "Ge", "Si", "Si", "Si", "Si", "Si", "Si", "Ge", "Ge", "Ge", "Ge", "Ge", "Ge", "Si", "Si", "Si", "Si", "Si", "Si", "Ge", "Ge", "Ge", "Ge", "Ge", "Ge", "Si", "Si", "Si", "Si", "Si", "Si", "Ge", "Ge", "Ge", "Ge", "Ge", "Ge", "Si", "Si", "Si", "Si", "Si", "Si", "Ge", "Ge", "Ge", "Ge", "Ge", "Ge", "Si", "Si", "Si", "Si", "Si", "Si", "Ge", "Ge", "Ge", "Ge", "Ge", "Ge", "Si", "Si", "Si", "Si", "Si", "Si", "Ge", "Ge", "Ge", "Ge", "Ge", "Ge", "Si", "Si", "Si", "Si", "Si", "Si", "Ge", "Ge", "Ge", "Ge", "Ge", "Ge", "Si", "Si", "Si", "Si", "Si", "Si", "Ni", "Ni", "Ni", "Ni", "Ga", "Ga", "Ga", "Ga", "Ga", "Ga", "Ga", "Ga", "Ni", "Ni", "Ni", "Ni", "Ni", "Ni", "Ni", "Ni", "Ni", "Ni", "Ni", "Ni", "Ga", "Ga", "Ga", "Ga", "Ga", "Ga", "Ga", "Ga", "Ni", "Ga", "Ni", "Ga", "Ni", "Ga", "Ni", "Ga", "Ni", "Ga", "Ni", "Ga", "Ni", "Ga", "Ni", "Ga", "Ni", "Ga", "Ni", "Ga", "Ni", "Ga", "Ni", "Ga", "Ni", "Ga", "Ni", "Ga", "Ni", "Ga", "Ni", "Ga", "Ni", "Ga", "Ni", "Ga", "Ni", "Ga", "Ni", "Ga", "Ni", "Ga", "Ni", "Ga", "Ni", "Ga", "Ni", "Ga"], "cartesian_positions_angstrom": [[7.845, 3.916, -14.607], [3.924, 3.916, -14.607], [7.845, 0.927, -14.562], [3.924, 0.927, -14.562], [7.845, 6.925, -14.547], [3.924, 6.925, -14.547], [3.924, 9.814, -14.454], [7.845, 9.814, -14.453], [1.964, 2.424, -14.563], [5.885, 2.424, -14.563], [5.884, 5.418, -14.548], [1.964, 5.418, -14.547], [5.885, 11.222, -14.54], [1.964, 8.393, -14.494], [1.964, 11.222, -14.539], [5.885, 8.393, -14.494], [7.846, 2.485, -12.611], [3.925, 2.485, -12.611], [7.845, 5.349, -12.615], [3.924, 5.349, -12.615], [1.964, 0.991, -12.566], [5.885, 0.991, -12.566], [1.963, 6.841, -12.549], [5.884, 6.841, -12.549], [1.964, 9.828, -12.461], [5.884, 9.828, -12.461], [5.885, 3.913, -12.397], [1.964, 3.913, -12.397], [7.844, 8.206, -12.107], [7.844, 11.402, -12.075], [3.924, 8.204, -12.107], [3.924, 11.404, -12.074], [7.843, 6.395, -10.485], [7.844, 1.463, -10.478], [3.923, 1.464, -10.477], [3.922, 6.394, -10.484], [3.923, 9.789, -10.332], [7.843, 9.789, -10.331], [5.883, 1.851, -9.09], [1.962, 1.851, -9.09], [1.962, 5.996, -9.095], [5.882, 5.997, -9.095], [5.882, 9.799, -8.931], [1.962, 9.799, -8.931], [5.882, 3.923, -7.773], [1.961, 3.923, -7.773], [1.962, 7.842, -7.569], [5.882, 7.842, -7.569], [1.962, 11.763, -7.571], [5.882, 11.762, -7.571], [3.922, -0.0, -6.207], [3.922, 3.922, -6.316], [3.922, 7.84, -6.206], [0.001, -0.0, -6.207], [0.001, 3.922, -6.315], [0.001, 7.84, -6.206], [3.921, 1.96, -4.852], [3.921, 5.881, -4.852], [3.921, 9.802, -4.852], [0.0, 1.96, -4.852], [0.0, 5.881, -4.852], [0.0, 9.802, -4.852], [5.881, 9.802, -3.465], [5.881, 1.96, -3.465], [5.881, 5.881, -3.465], [1.96, 9.802, -3.465], [1.96, 1.96, -3.465], [1.96, 5.881, -3.465], [5.881, 0.0, -2.079], [5.881, 3.921, -2.079], [5.881, 7.841, -2.079], [1.96, 0.0, -2.079], [1.96, 3.921, -2.079], [1.96, 7.841, -2.079], [0.0, 7.841, -0.693], [0.0, 0.0, -0.693], [0.0, 3.921, -0.693], [3.921, 7.841, -0.693], [3.921, 0.0, -0.693], [3.921, 3.921, -0.693], [0.0, 9.802, 0.693], [0.0, 1.96, 0.693], [0.0, 5.881, 0.693], [3.921, 9.802, 0.693], [3.921, 1.96, 0.693], [3.921, 5.881, 0.693], [1.96, 5.881, 2.079], [1.96, 9.802, 2.079], [1.96, 1.96, 2.079], [5.881, 5.881, 2.079], [5.881, 9.802, 2.079], [5.881, 1.96, 2.079], [1.96, 7.841, 3.465], [1.96, 0.0, 3.465], [1.96, 3.921, 3.465], [5.881, 7.841, 3.465], [5.881, 0.0, 3.465], [5.881, 3.921, 3.465], [3.921, 3.921, 4.852], [3.921, 7.841, 4.852], [3.921, 0.0, 4.852], [7.841, 3.921, 4.852], [7.841, 7.841, 4.852], [7.841, 0.0, 4.852], [3.92, 5.881, 6.218], [3.921, 9.818, 6.254], [3.921, 1.944, 6.254], [7.841, 5.881, 6.219], [7.841, 9.818, 6.255], [7.842, 1.944, 6.255], [1.961, 5.879, 7.59], [5.881, 5.879, 7.59], [5.881, 9.836, 7.655], [1.961, 1.922, 7.654], [5.881, 1.922, 7.654], [1.961, 9.836, 7.654], [1.961, 7.839, 8.963], [5.882, 3.919, 8.962], [1.961, 3.919, 8.962], [5.882, 7.839, 8.964], [5.883, 11.759, 9.138], [1.96, 11.759, 9.138], [7.842, 3.924, 10.33], [3.921, 3.924, 10.329], [0.002, 7.832, 10.332], [3.922, 7.832, 10.331], [3.921, 11.76, 10.576], [7.842, 11.76, 10.578], [0.002, 5.879, 11.698], [3.922, 5.879, 11.697], [3.922, 9.677, 11.865], [0.001, 9.676, 11.865], [3.922, 2.081, 11.862], [0.0, 2.081, 11.862], [5.883, 5.88, 13.135], [1.962, 5.88, 13.136], [1.962, 9.248, 13.275], [1.961, 2.504, 13.272], [5.882, 2.505, 13.272], [5.882, 9.247, 13.276], [1.963, 4.271, 14.763], [1.962, 7.485, 14.772], [5.883, 4.273, 14.763], [5.883, 7.483, 14.772], [0.002, 11.765, 15.069], [3.923, 11.765, 15.069], [0.003, 5.861, 15.106], [3.923, 5.861, 15.106], [3.923, 2.905, 15.216], [7.844, 2.905, 15.216], [7.844, 8.854, 15.197], [3.924, 8.854, 15.197], [1.962, 1.426, 15.281], [5.883, 1.426, 15.281], [1.963, 10.335, 15.284], [5.884, 10.335, 15.284], [3.926, 4.456, 17.155], [0.006, 7.295, 17.13], [0.006, 4.456, 17.156], [3.927, 7.295, 17.13], [0.005, 1.493, 17.235], [3.926, 1.493, 17.235], [3.926, 10.256, 17.219], [0.005, 10.256, 17.219], [5.887, 5.868, 17.137], [1.966, 5.868, 17.138], [1.966, 2.991, 17.238], [1.966, 8.754, 17.221], [5.886, 2.991, 17.238], [5.887, 8.755, 17.221], [1.966, 11.762, 17.29], [5.886, 11.762, 17.29], [1.972, 1.467, 19.319], [3.93, 11.749, 19.255], [5.892, 1.467, 19.319], [0.01, 11.749, 19.255], [1.97, 4.425, 19.339], [3.93, 2.957, 19.233], [5.89, 4.425, 19.339], [0.01, 2.957, 19.233], [1.97, 7.326, 19.304], [3.93, 5.875, 19.214], [5.89, 7.326, 19.304], [0.009, 5.875, 19.214], [1.97, 10.263, 19.291], [3.93, 8.79, 19.237], [5.891, 10.263, 19.291], [0.009, 8.79, 19.237], [0.011, 1.462, 21.303], [1.972, 11.747, 21.299], [3.932, 1.462, 21.303], [5.892, 11.747, 21.299], [0.012, 4.404, 21.281], [1.972, 2.937, 21.307], [3.932, 4.404, 21.281], [5.892, 2.937, 21.307], [0.011, 7.336, 21.301], [1.972, 5.879, 21.321], [3.932, 7.336, 21.301], [5.892, 5.878, 21.321], [0.011, 10.28, 21.325], [1.971, 8.8, 21.292], [3.931, 10.28, 21.325], [5.892, 8.8, 21.292], [5.892, 1.462, 23.289], [0.012, 11.735, 23.367], [1.971, 1.462, 23.289], [3.932, 11.735, 23.367], [5.893, 4.41, 23.321], [0.012, 2.932, 23.356], [1.973, 4.41, 23.321], [3.933, 2.932, 23.356], [5.894, 7.347, 23.313], [0.013, 5.883, 23.371], [1.973, 7.348, 23.314], [3.933, 5.883, 23.371], [5.893, 10.262, 23.275], [0.012, 8.801, 23.373], [1.972, 10.262, 23.276], [3.933, 8.802, 23.374]]}}, {"contact_face": "(100)", "contact_strains_percent": [1.5, 1.5], "area_angstrom2": 76.9, "formula": "Ga37Ge41Ni45Si46", "electron_barrier_eV": 0.82, "hole_barrier_eV": 0.21, "interface_energy_J_per_m2": 0.8, "rough_electron_barriers_at_the_semiconductors_upper_and_lower_faces_from_the_field_in_its_middle_eV": [0.9, 0.75], "k_mesh": [4, 4, 1], "largest_force_eV_per_angstrom": 0.058, "relaxation_settled": true, "thickest_mixed_layer_angstrom": 0.7, "contact_atoms": 82, "contact_atoms_over_3.6_angstrom_from_the_semiconductors": 47, "structure_from_the_learned_potential": {"lattice_angstrom": [[3.921, 7.841, 0.0], [-7.841, 3.921, 0.0], [0.497, 3.039, 36.991]], "species": ["Ni", "Ni", "Ni", "Ni", "Ni", "Ni", "Ni", "Ni", "Ni", "Ga", "Ga", "Ga", "Ga", "Ga", "Ga", "Ga", "Ga", "Ga", "Ni", "Ni", "Ni", "Ni", "Ni", "Ni", "Ni", "Si", "Ga", "Ni", "Si", "Si", "Si", "Si", "Si", "Ge", "Ge", "Ge", "Ge", "Ge", "Si", "Si", "Si", "Si", "Si", "Ge", "Ge", "Ge", "Ge", "Ge", "Si", "Si", "Si", "Si", "Si", "Ge", "Ge", "Ge", "Ge", "Ge", "Si", "Si", "Si", "Si", "Si", "Ge", "Ge", "Ge", "Ge", "Ge", "Si", "Si", "Si", "Si", "Si", "Ge", "Ge", "Ge", "Ge", "Ge", "Si", "Si", "Si", "Si", "Si", "Ge", "Ge", "Ge", "Ge", "Ge", "Si", "Si", "Si", "Si", "Si", "Ge", "Ge", "Ge", "Ge", "Ge", "Si", "Si", "Si", "Si", "Si", "Ge", "Ge", "Ge", "Ge", "Ge", "Si", "Ni", "Si", "Ge", "Si", "Ni", "Ni", "Si", "Si", "Ga", "Ni", "Ni", "Ni", "Ni", "Ni", "Ni", "Ni", "Ga", "Ga", "Ga", "Ga", "Ga", "Ga", "Ga", "Ga", "Ni", "Ni", "Ni", "Ni", "Ni", "Ni", "Ni", "Ni", "Ni", "Ga", "Ga", "Ga", "Ga", "Ga", "Ga", "Ga", "Ga", "Ga", "Ni", "Ni", "Ni", "Ni", "Ni", "Ni", "Ni", "Ni", "Ni", "Ga", "Ga", "Ga", "Ga", "Ga", "Ga", "Ga", "Ga", "Ga"], "cartesian_positions_angstrom": [[-3.982, 5.453, -16.431], [-0.165, 6.686, -16.379], [-0.105, 0.21, -16.412], [-5.471, 2.832, -16.367], [-2.649, 1.484, -16.339], [2.462, 5.372, -16.291], [1.158, 2.839, -16.283], [-1.467, 4.128, -16.237], [-2.674, 7.954, -16.259], [-3.548, 3.505, -14.995], [-5.939, 4.827, -14.99], [1.771, 7.335, -14.982], [-0.733, 8.669, -14.983], [-4.549, 7.345, -14.94], [-3.45, 10.024, -14.938], [-0.688, 2.05, -14.8], [0.415, 4.835, -14.779], [-2.072, 6.085, -14.6], [-2.871, 1.552, -13.629], [-1.706, 3.96, -13.572], [-5.44, 2.808, -13.515], [-6.287, 6.906, -13.451], [2.402, 5.498, -13.428], [-2.246, 8.12, -13.262], [-4.258, 5.223, -13.007], [2.164, 7.695, -12.549], [-6.565, 4.663, -12.462], [-0.7, 1.978, -12.355], [-3.425, 9.844, -12.339], [-4.335, 7.519, -12.325], [0.084, 4.171, -12.212], [-3.401, 3.336, -12.175], [-0.271, 8.047, -11.999], [-3.994, 5.846, -10.615], [0.016, 5.986, -10.622], [-0.014, 9.762, -10.317], [-0.03, 1.309, -10.206], [-3.867, 10.517, -10.104], [-1.983, 5.89, -9.231], [1.909, 5.942, -9.078], [-5.849, 5.821, -9.053], [-1.99, 1.869, -8.944], [-1.92, 9.904, -8.9], [-1.934, 3.953, -7.722], [1.956, 3.927, -7.726], [-1.992, 7.811, -7.702], [1.894, 7.793, -7.537], [-5.801, 3.978, -7.511], [-0.072, 7.828, -6.223], [-3.836, 3.934, -6.217], [-3.942, 7.838, -6.282], [0.0, -0.0, -6.226], [0.011, 3.93, -6.287], [-3.921, 1.96, -4.852], [-3.921, 5.881, -4.852], [-3.921, 9.802, -4.852], [0.0, 1.96, -4.852], [0.0, 5.881, -4.852], [1.96, 5.881, -3.465], [-1.96, 1.96, -3.465], [-1.96, 5.881, -3.465], [-1.96, 9.802, -3.465], [-5.881, 5.881, -3.465], [1.96, 7.841, -2.079], [-1.96, 3.921, -2.079], [-1.96, 7.841, -2.079], [-5.881, 3.921, -2.079], [1.96, 3.921, -2.079], [-3.921, 7.841, -0.693], [0.0, 0.0, -0.693], [0.0, 3.921, -0.693], [0.0, 7.841, -0.693], [-3.921, 3.921, -0.693], [-3.921, 9.802, 0.693], [0.0, 1.96, 0.693], [0.0, 5.881, 0.693], [-3.921, 1.96, 0.693], [-3.921, 5.881, 0.693], [-1.96, 5.881, 2.079], [-1.96, 9.802, 2.079], [-5.881, 5.881, 2.079], [1.96, 5.881, 2.079], [-1.96, 1.96, 2.079], [-1.96, 7.841, 3.465], [-5.881, 3.921, 3.465], [1.96, 3.921, 3.465], [1.96, 7.841, 3.465], [-1.96, 3.921, 3.465], [0.0, 3.921, 4.852], [0.0, 7.841, 4.852], [-3.921, 3.921, 4.852], [-3.921, 7.841, 4.852], [0.0, 0.0, 4.852], [-0.003, 5.905, 6.204], [-3.88, 1.964, 6.287], [-3.918, 5.884, 6.279], [-3.965, 9.789, 6.242], [-0.008, 1.936, 6.224], [-1.994, 9.791, 7.601], [1.906, 5.895, 7.635], [-5.92, 5.881, 7.632], [-1.91, 5.815, 7.648], [-1.887, 1.958, 7.727], [-1.826, 7.816, 8.946], [1.337, 3.941, 8.918], [-5.914, 3.892, 9.006], [2.142, 7.795, 9.121], [-1.38, 3.949, 9.093], [0.077, 7.966, 10.424], [-3.824, 11.662, 10.527], [-4.264, 3.679, 10.771], [-3.434, 7.28, 10.818], [-0.029, 5.073, 11.175], [-2.052, 9.185, 11.095], [-5.738, 7.76, 11.082], [-4.364, 9.615, 11.173], [-6.507, 5.549, 11.244], [-1.332, 1.615, 11.512], [-2.051, 3.906, 11.385], [0.237, 9.662, 12.004], [-4.401, 5.603, 12.082], [-0.62, 7.106, 12.366], [-5.936, 3.493, 12.425], [0.252, 3.239, 12.517], [1.644, 5.809, 12.587], [-1.666, 9.105, 13.521], [-4.159, 10.488, 13.602], [-5.386, 7.699, 13.583], [-2.804, 6.506, 13.573], [1.168, 8.07, 13.691], [-0.488, 5.076, 13.758], [-3.828, 3.708, 13.639], [-7.003, 5.202, 13.767], [-1.723, 2.517, 13.761], [-4.769, 5.735, 14.953], [-0.961, 7.145, 15.022], [1.672, 5.896, 15.114], [-2.278, 11.078, 15.058], [0.394, 3.247, 15.137], [-3.494, 8.458, 15.106], [3.011, 8.34, 15.243], [-2.274, 4.622, 15.26], [-4.183, 10.365, 16.5], [-1.488, 9.138, 16.375], [0.962, 7.857, 16.437], [-5.482, 7.781, 16.418], [-2.926, 6.518, 16.494], [-0.265, 5.202, 16.499], [-6.775, 5.195, 16.479], [-4.205, 3.818, 16.433], [-1.692, 2.527, 16.294], [-3.518, 8.446, 17.854], [-0.943, 7.177, 17.848], [1.671, 5.872, 17.862], [-4.871, 5.84, 17.901], [-2.243, 4.49, 17.897], [0.371, 3.216, 17.835], [-2.197, 11.039, 17.828], [0.388, 9.767, 17.915], [2.927, 8.464, 17.876], [-4.188, 10.436, 19.255], [-1.57, 9.096, 19.257], [0.998, 7.777, 19.3], [-5.502, 7.849, 19.227], [-2.888, 6.469, 19.272], [-0.272, 5.229, 19.27], [-6.852, 5.128, 19.247], [-4.2, 3.897, 19.279], [-1.572, 2.555, 19.254]]}, "structure_relaxed_in_r2scan": {"lattice_angstrom": [[3.921, 7.841, 0.0], [-7.841, 3.921, 0.0], [0.502, 3.047, 36.996]], "species": ["Ni", "Ni", "Ni", "Ni", "Ni", "Ni", "Ni", "Ni", "Ni", "Ga", "Ga", "Ga", "Ga", "Ga", "Ga", "Ga", "Ga", "Ga", "Ni", "Ni", "Ni", "Ni", "Ni", "Ni", "Ni", "Si", "Ga", "Ni", "Si", "Si", "Si", "Si", "Si", "Ge", "Ge", "Ge", "Ge", "Ge", "Si", "Si", "Si", "Si", "Si", "Ge", "Ge", "Ge", "Ge", "Ge", "Si", "Si", "Si", "Si", "Si", "Ge", "Ge", "Ge", "Ge", "Ge", "Si", "Si", "Si", "Si", "Si", "Ge", "Ge", "Ge", "Ge", "Ge", "Si", "Si", "Si", "Si", "Si", "Ge", "Ge", "Ge", "Ge", "Ge", "Si", "Si", "Si", "Si", "Si", "Ge", "Ge", "Ge", "Ge", "Ge", "Si", "Si", "Si", "Si", "Si", "Ge", "Ge", "Ge", "Ge", "Ge", "Si", "Si", "Si", "Si", "Si", "Ge", "Ge", "Ge", "Ge", "Ge", "Si", "Ni", "Si", "Ge", "Si", "Ni", "Ni", "Si", "Si", "Ga", "Ni", "Ni", "Ni", "Ni", "Ni", "Ni", "Ni", "Ga", "Ga", "Ga", "Ga", "Ga", "Ga", "Ga", "Ga", "Ni", "Ni", "Ni", "Ni", "Ni", "Ni", "Ni", "Ni", "Ni", "Ga", "Ga", "Ga", "Ga", "Ga", "Ga", "Ga", "Ga", "Ga", "Ni", "Ni", "Ni", "Ni", "Ni", "Ni", "Ni", "Ni", "Ni", "Ga", "Ga", "Ga", "Ga", "Ga", "Ga", "Ga", "Ga", "Ga"], "cartesian_positions_angstrom": [[-3.998, 5.42, -16.446], [-0.17, 6.685, -16.367], [-0.109, 0.201, -16.411], [-5.503, 2.852, -16.35], [-2.614, 1.484, -16.317], [2.416, 5.345, -16.274], [1.159, 2.864, -16.285], [-1.465, 4.08, -16.222], [-2.649, 7.925, -16.244], [-3.549, 3.493, -14.99], [-5.966, 4.846, -14.986], [1.778, 7.34, -14.982], [-0.72, 8.679, -14.971], [-4.549, 7.323, -14.943], [-3.46, 9.988, -14.939], [-0.696, 2.045, -14.783], [0.415, 4.824, -14.769], [-2.071, 6.057, -14.606], [-2.929, 1.582, -13.508], [-1.734, 3.93, -13.506], [-5.449, 2.838, -13.529], [-6.279, 6.929, -13.434], [2.38, 5.537, -13.38], [-2.256, 8.121, -13.27], [-4.231, 5.305, -13.052], [2.178, 7.72, -12.569], [-6.517, 4.676, -12.45], [-0.661, 1.959, -12.357], [-3.416, 9.847, -12.33], [-4.356, 7.554, -12.297], [0.09, 4.18, -12.215], [-3.482, 3.421, -12.133], [-0.313, 8.02, -11.974], [-3.99, 5.859, -10.604], [0.038, 5.967, -10.61], [-0.03, 9.764, -10.327], [-0.025, 1.248, -10.192], [-3.853, 10.476, -10.071], [-1.968, 5.888, -9.217], [1.921, 5.924, -9.058], [-5.856, 5.814, -9.048], [-1.998, 1.868, -8.959], [-1.911, 9.889, -8.861], [-1.932, 3.944, -7.721], [1.955, 3.915, -7.715], [-1.984, 7.8, -7.683], [1.901, 7.793, -7.542], [-5.802, 3.978, -7.501], [-0.064, 7.829, -6.217], [-3.833, 3.932, -6.213], [-3.937, 7.836, -6.275], [0.001, 0.002, -6.222], [0.01, 3.927, -6.281], [-3.921, 1.96, -4.852], [-3.921, 5.881, -4.852], [-3.921, 9.802, -4.852], [0.0, 1.96, -4.852], [0.0, 5.881, -4.852], [1.96, 5.881, -3.465], [-1.96, 1.96, -3.465], [-1.96, 5.881, -3.465], [-1.96, 9.802, -3.465], [-5.881, 5.881, -3.465], [1.96, 7.841, -2.079], [-1.96, 3.921, -2.079], [-1.96, 7.841, -2.079], [-5.881, 3.921, -2.079], [1.96, 3.921, -2.079], [-3.921, 7.841, -0.693], [0.0, 0.0, -0.693], [0.0, 3.921, -0.693], [0.0, 7.841, -0.693], [-3.921, 3.921, -0.693], [-3.921, 9.802, 0.693], [0.0, 1.96, 0.693], [0.0, 5.881, 0.693], [-3.921, 1.96, 0.693], [-3.921, 5.881, 0.693], [-1.96, 5.881, 2.079], [-1.96, 9.802, 2.079], [-5.881, 5.881, 2.079], [1.96, 5.881, 2.079], [-1.96, 1.96, 2.079], [-1.96, 7.841, 3.465], [-5.881, 3.921, 3.465], [1.96, 3.921, 3.465], [1.96, 7.841, 3.465], [-1.96, 3.921, 3.465], [0.0, 3.921, 4.852], [0.0, 7.841, 4.852], [-3.921, 3.921, 4.852], [-3.921, 7.841, 4.852], [0.0, 0.0, 4.852], [-0.009, 5.909, 6.202], [-3.885, 1.965, 6.283], [-3.906, 5.891, 6.27], [-3.965, 9.792, 6.232], [-0.008, 1.939, 6.219], [-2.003, 9.813, 7.59], [1.905, 5.885, 7.617], [-5.903, 5.897, 7.607], [-1.912, 5.825, 7.649], [-1.89, 1.932, 7.715], [-1.838, 7.839, 8.953], [1.337, 3.944, 8.9], [-5.883, 3.922, 8.988], [2.131, 7.776, 9.118], [-1.354, 3.939, 9.063], [0.082, 8.018, 10.418], [-3.811, 11.639, 10.506], [-4.278, 3.669, 10.778], [-3.448, 7.275, 10.83], [-0.019, 5.045, 11.175], [-2.047, 9.153, 11.135], [-5.755, 7.748, 11.09], [-4.387, 9.618, 11.153], [-6.519, 5.521, 11.24], [-1.315, 1.621, 11.48], [-2.05, 3.897, 11.365], [0.267, 9.679, 12.018], [-4.422, 5.587, 12.075], [-0.627, 7.083, 12.319], [-5.959, 3.472, 12.445], [0.245, 3.214, 12.532], [1.635, 5.802, 12.595], [-1.639, 9.096, 13.541], [-4.154, 10.458, 13.609], [-5.413, 7.691, 13.604], [-2.803, 6.522, 13.548], [1.157, 8.047, 13.66], [-0.478, 5.073, 13.752], [-3.831, 3.72, 13.626], [-6.96, 5.213, 13.78], [-1.732, 2.494, 13.76], [-4.734, 5.73, 14.94], [-0.952, 7.128, 15.016], [1.675, 5.9, 15.125], [-2.278, 11.082, 15.064], [0.365, 3.25, 15.156], [-3.519, 8.45, 15.115], [3.016, 8.343, 15.217], [-2.265, 4.617, 15.248], [-4.17, 10.372, 16.498], [-1.491, 9.137, 16.369], [0.954, 7.868, 16.427], [-5.499, 7.777, 16.424], [-2.92, 6.505, 16.488], [-0.267, 5.196, 16.513], [-6.767, 5.194, 16.49], [-4.201, 3.824, 16.437], [-1.692, 2.528, 16.314], [-3.51, 8.439, 17.836], [-0.962, 7.181, 17.836], [1.683, 5.904, 17.854], [-4.873, 5.851, 17.912], [-2.246, 4.487, 17.919], [0.358, 3.196, 17.848], [-2.187, 11.031, 17.837], [0.382, 9.775, 17.904], [2.927, 8.452, 17.868], [-4.177, 10.436, 19.268], [-1.568, 9.082, 19.279], [0.984, 7.79, 19.299], [-5.514, 7.868, 19.226], [-2.888, 6.458, 19.278], [-0.261, 5.228, 19.268], [-6.863, 5.118, 19.267], [-4.194, 3.911, 19.295], [-1.58, 2.545, 19.27]]}}, {"contact_face": "(110)", "contact_strains_percent": [2.2, -3.7], "area_angstrom2": 46.1, "formula": "Ga28Ge24Ni28Si27", "electron_barrier_eV": 0.74, "hole_barrier_eV": 0.29, "interface_energy_J_per_m2": 0.74, "k_mesh": [6, 4, 1], "largest_force_eV_per_angstrom": 0.033, "relaxation_settled": true, "thickest_mixed_layer_angstrom": 0.0, "contact_atoms": 56, "contact_atoms_over_3.6_angstrom_from_the_semiconductors": 40, "structure_from_the_learned_potential": {"lattice_angstrom": [[3.921, 3.921, 0.0], [-7.841, 3.921, 0.0], [-2.944, 2.925, 38.542]], "species": ["Ga", "Ga", "Ga", "Ga", "Ni", "Ni", "Ni", "Ni", "Ni", "Ni", "Ga", "Ga", "Ga", "Ga", "Ni", "Ni", "Si", "Si", "Si", "Ge", "Ge", "Ge", "Si", "Si", "Si", "Ge", "Ge", "Ge", "Si", "Si", "Si", "Ge", "Ge", "Ge", "Si", "Si", "Si", "Ge", "Ge", "Ge", "Si", "Si", "Si", "Ge", "Ge", "Ge", "Si", "Si", "Si", "Ge", "Ge", "Ge", "Si", "Si", "Si", "Ge", "Ge", "Ge", "Si", "Si", "Si", "Ge", "Ge", "Ge", "Si", "Si", "Si", "Ni", "Ga", "Ga", "Ni", "Ga", "Ga", "Ni", "Ni", "Ni", "Ni", "Ni", "Ni", "Ga", "Ga", "Ga", "Ga", "Ni", "Ga", "Ni", "Ga", "Ni", "Ga", "Ni", "Ga", "Ni", "Ga", "Ni", "Ga", "Ni", "Ga", "Ni", "Ga", "Ni", "Ga", "Ni", "Ga", "Ni", "Ga", "Ni", "Ga"], "cartesian_positions_angstrom": [[-3.917, 3.928, -15.968], [-1.957, 5.887, -15.939], [0.936, 2.924, -15.661], [-0.928, 1.008, -15.659], [-1.492, 3.469, -15.89], [-6.341, 4.384, -15.896], [-4.472, 6.413, -15.713], [0.559, 5.363, -15.714], [-2.94, 4.847, -13.908], [-4.897, 3.008, -13.909], [-3.343, 7.308, -13.709], [-0.57, 4.471, -13.708], [-5.502, 5.384, -13.686], [-2.334, 2.473, -13.682], [1.96, 3.927, -13.617], [0.002, 1.962, -12.864], [-3.915, 3.922, -12.03], [3.185, 3.972, -11.624], [0.733, 3.879, -11.622], [-3.98, 5.832, -10.492], [-3.857, 2.02, -10.488], [0.002, 1.965, -10.323], [-1.96, 5.886, -9.135], [-5.859, 5.806, -8.99], [-1.979, 2.043, -8.988], [1.961, 3.923, -7.661], [-5.878, 3.862, -7.625], [-1.961, 3.987, -7.626], [-3.92, 3.922, -6.237], [-0.009, -0.008, -6.249], [0.009, 3.931, -6.249], [-3.921, 5.881, -4.852], [0.0, 1.96, -4.852], [-3.921, 1.96, -4.852], [-1.96, 1.96, -3.465], [-1.96, 5.881, -3.465], [1.96, 1.96, -3.465], [-1.96, 3.921, -2.079], [-5.881, 3.921, -2.079], [1.96, 3.921, -2.079], [0.0, 0.0, -0.693], [0.0, 3.921, -0.693], [-3.921, 3.921, -0.693], [0.0, 1.96, 0.693], [-3.921, 1.96, 0.693], [-3.921, 5.881, 0.693], [-1.96, 5.881, 2.079], [1.96, 1.96, 2.079], [-1.96, 1.96, 2.079], [-5.881, 3.921, 3.465], [1.96, 3.921, 3.465], [-1.96, 3.921, 3.465], [0.0, 3.921, 4.852], [-3.921, 3.921, 4.852], [0.0, 0.0, 4.852], [-3.982, 1.962, 6.236], [-3.858, 5.877, 6.237], [0.001, 1.959, 6.259], [-5.805, 5.859, 7.594], [-2.037, 1.976, 7.593], [-1.96, 5.876, 7.745], [1.961, 3.917, 8.93], [-5.825, 3.98, 9.094], [-2.014, 3.851, 9.096], [-0.046, 0.729, 10.232], [0.047, 3.182, 10.23], [-3.922, 3.914, 10.636], [1.959, 3.919, 11.474], [-2.467, 2.333, 12.294], [-5.377, 5.5, 12.294], [-0.001, 1.956, 12.223], [-0.545, 4.489, 12.316], [-3.382, 7.265, 12.322], [-3.002, 4.896, 12.514], [-4.842, 2.937, 12.517], [-1.438, 3.362, 14.324], [-6.407, 4.47, 14.328], [0.454, 5.412, 14.5], [-4.379, 6.339, 14.504], [-1.005, 0.927, 14.266], [1.0, 2.984, 14.265], [-1.963, 5.875, 14.547], [-3.922, 3.916, 14.574], [-2.974, 4.934, 16.664], [-2.433, 2.461, 16.494], [1.955, 3.917, 16.347], [-5.412, 5.37, 16.498], [-4.872, 2.898, 16.658], [-0.513, 4.38, 16.492], [0.0, 1.954, 16.371], [-3.412, 7.37, 16.494], [-4.413, 6.366, 18.577], [-3.922, 3.916, 18.701], [0.492, 5.381, 18.578], [0.979, 2.937, 18.448], [-6.374, 4.406, 18.577], [-1.964, 5.874, 18.705], [-1.478, 3.43, 18.571], [-0.984, 0.973, 18.443], [1.997, 3.884, 20.486], [-5.408, 5.365, 20.655], [-4.904, 2.937, 20.779], [-0.474, 4.424, 20.654], [-0.04, 1.984, 20.492], [-3.408, 7.364, 20.659], [-2.94, 4.891, 20.8], [-2.477, 2.422, 20.656]]}, "structure_relaxed_in_r2scan": {"lattice_angstrom": [[3.921, 3.921, 0.0], [-7.841, 3.921, 0.0], [-2.918, 2.897, 38.512]], "species": ["Ga", "Ga", "Ga", "Ga", "Ni", "Ni", "Ni", "Ni", "Ni", "Ni", "Ga", "Ga", "Ga", "Ga", "Ni", "Ni", "Si", "Si", "Si", "Ge", "Ge", "Ge", "Si", "Si", "Si", "Ge", "Ge", "Ge", "Si", "Si", "Si", "Ge", "Ge", "Ge", "Si", "Si", "Si", "Ge", "Ge", "Ge", "Si", "Si", "Si", "Ge", "Ge", "Ge", "Si", "Si", "Si", "Ge", "Ge", "Ge", "Si", "Si", "Si", "Ge", "Ge", "Ge", "Si", "Si", "Si", "Ge", "Ge", "Ge", "Si", "Si", "Si", "Ni", "Ga", "Ga", "Ni", "Ga", "Ga", "Ni", "Ni", "Ni", "Ni", "Ni", "Ni", "Ga", "Ga", "Ga", "Ga", "Ni", "Ga", "Ni", "Ga", "Ni", "Ga", "Ni", "Ga", "Ni", "Ga", "Ni", "Ga", "Ni", "Ga", "Ni", "Ga", "Ni", "Ga", "Ni", "Ga", "Ni", "Ga", "Ni", "Ga"], "cartesian_positions_angstrom": [[-3.923, 3.93, -15.957], [-1.956, 5.898, -15.932], [0.934, 2.94, -15.628], [-0.932, 1.003, -15.628], [-1.489, 3.489, -15.897], [-6.351, 4.382, -15.876], [-4.469, 6.405, -15.696], [0.552, 5.373, -15.676], [-2.926, 4.821, -13.902], [-4.904, 3.032, -13.911], [-3.363, 7.289, -13.672], [-0.554, 4.481, -13.67], [-5.517, 5.385, -13.694], [-2.307, 2.473, -13.695], [1.962, 3.929, -13.589], [0.008, 1.96, -12.843], [-3.921, 3.924, -12.016], [3.178, 3.973, -11.581], [0.757, 3.87, -11.58], [-3.976, 5.833, -10.478], [-3.86, 2.011, -10.483], [0.003, 1.962, -10.31], [-1.957, 5.882, -9.114], [-5.859, 5.804, -8.977], [-1.978, 2.04, -8.978], [1.962, 3.922, -7.662], [-5.879, 3.865, -7.616], [-1.959, 3.978, -7.618], [-3.919, 3.921, -6.234], [-0.01, -0.009, -6.246], [0.013, 3.93, -6.246], [-3.921, 5.881, -4.852], [0.0, 1.96, -4.852], [-3.921, 1.96, -4.852], [-1.96, 1.96, -3.465], [-1.96, 5.881, -3.465], [1.96, 1.96, -3.465], [-1.96, 3.921, -2.079], [-5.881, 3.921, -2.079], [1.96, 3.921, -2.079], [0.0, 0.0, -0.693], [0.0, 3.921, -0.693], [-3.921, 3.921, -0.693], [0.0, 1.96, 0.693], [-3.921, 1.96, 0.693], [-3.921, 5.881, 0.693], [-1.96, 5.881, 2.079], [1.96, 1.96, 2.079], [-1.96, 1.96, 2.079], [-5.881, 3.921, 3.465], [1.96, 3.921, 3.465], [-1.96, 3.921, 3.465], [0.0, 3.921, 4.852], [-3.921, 3.921, 4.852], [0.0, 0.0, 4.852], [-3.975, 1.963, 6.233], [-3.866, 5.878, 6.233], [0.001, 1.96, 6.262], [-5.807, 5.856, 7.59], [-2.034, 1.985, 7.589], [-1.96, 5.882, 7.728], [1.96, 3.921, 8.916], [-5.83, 3.976, 9.098], [-2.009, 3.867, 9.094], [-0.053, 0.752, 10.19], [0.053, 3.173, 10.192], [-3.917, 3.919, 10.635], [1.962, 3.918, 11.446], [-2.467, 2.31, 12.3], [-5.379, 5.526, 12.305], [-0.004, 1.961, 12.202], [-0.566, 4.473, 12.283], [-3.366, 7.284, 12.281], [-3.033, 4.92, 12.524], [-4.815, 2.925, 12.528], [-1.441, 3.359, 14.305], [-6.403, 4.472, 14.293], [0.446, 5.411, 14.496], [-4.369, 6.347, 14.514], [-0.995, 0.927, 14.243], [0.993, 2.986, 14.244], [-1.96, 5.881, 14.55], [-3.924, 3.916, 14.573], [-2.972, 4.932, 16.657], [-2.424, 2.464, 16.481], [1.953, 3.924, 16.314], [-5.408, 5.361, 16.482], [-4.856, 2.883, 16.664], [-0.512, 4.373, 16.488], [0.011, 1.941, 16.358], [-3.405, 7.367, 16.497], [-4.418, 6.363, 18.564], [-3.919, 3.915, 18.698], [0.513, 5.362, 18.563], [0.981, 2.933, 18.435], [-6.366, 4.408, 18.564], [-1.963, 5.878, 18.702], [-1.492, 3.449, 18.571], [-0.978, 0.972, 18.429], [2.003, 3.881, 20.478], [-5.404, 5.361, 20.648], [-4.907, 2.942, 20.775], [-0.463, 4.421, 20.651], [-0.04, 1.987, 20.464], [-3.403, 7.361, 20.63], [-2.922, 4.874, 20.819], [-2.474, 2.415, 20.644]]}}], "notes_on_the_results": {"notes": ["the search could add or remove atoms at the chemical potentials given, as if from a reservoir, and the interface energy includes what that gained; had the two crystals been their only source, with pure elements left over, the same cells would give 0.88 J/m², or less if those elements reacted in turn"]}, "run_times": ["structure search with the learned potential PET-MAD, 5 runs (107 to 220 atoms): 621 to 1,116 s each on 16 vCPUs (AMD EPYC).", "r²SCAN relaxation in our DFT code, 3 runs (107 to 169 atoms): 166 to 244 s each on 16 vCPUs (AMD EPYC, Intel Xeon).", "r²SCAN single point in our DFT code (140 atoms): 1,370 s on 16 vCPUs (AMD EPYC).", "r²SCAN relaxation in our DFT code (220 atoms): 284 s on 60 vCPUs (AMD EPYC).", "r²SCAN single point in our DFT code, 2 runs (169 to 220 atoms): 197 to 229 s each on 60 vCPUs (AMD EPYC).", "r²SCAN single point in our DFT code (107 atoms): 144 s on 16 vCPUs (AMD EPYC)."]}